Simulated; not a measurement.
{"formula": "C4H6ClN3O4", "space_group": "P2_1/c", "property": "Bader charges", "method": {"name": "r²SCAN+rVV10, with Bader's analysis of the density", "program": "our DFT code", "known_error": "In our tests on over 100 crystals, our DFT code's and VASP's mean charges of an element differed by 0.01 e in the median, and by about 0.3 e at most, in perchlorates, where our DFT code's match a calculation with all the electrons."}, "notes": ["Sites are numbered by element in the order of the structure's list, and are given only where an element's atoms differ by 0.05 e or more.", "A Bader charge is not an oxidation state: in a salt it's usually smaller, and in an alloy it also counts how the atoms share the space.", "Our own script averages the atoms' charges, and gives any maximum of the density on a bond between two like atoms of a non-metal or metalloid to those atoms.", "The remaining notes are on the crystal's structure and ground state.", "In a crystal of molecules, the gap in r²SCAN+rVV10 was typically 35 to 45% narrower than by G₀W₀ in our tests."], "structure": {"cell": {"a": 5.293, "b": 8.834, "c": 15.558, "beta": 107.55}, "sites": [["C", "4e", 0.0535, 0.1591, 0.1033], ["C", "4e", 0.1212, 0.1708, 0.0254], ["C", "4e", 0.151, 0.7466, 0.889], ["C", "4e", 0.2021, 0.6393, 0.0274], ["H", "4e", 0.0439, 0.2257, 0.4023], ["H", "4e", 0.1518, 0.0809, 0.1561], ["H", "4e", 0.2157, 0.7513, 0.8292], ["H", "4e", 0.2742, 0.1048, 0.0103], ["H", "4e", 0.2797, 0.5354, 0.1503], ["H", "4e", 0.4692, 0.0233, 0.5802], ["O", "4e", 0.1925, 0.2656, 0.8126], ["O", "4e", 0.1872, 0.0168, 0.7554], ["O", "4e", 0.4363, 0.673, 0.7265], ["O", "4e", 0.4654, 0.0764, 0.9018], ["N", "4e", 0.0075, 0.7303, 0.0388], ["N", "4e", 0.2745, 0.6479, 0.9516], ["N", "4e", 0.317, 0.5394, 0.09], ["Cl", "4e", 0.3537, 0.1326, 0.8106]], "relaxed_in": "r²SCAN+rVV10", "starting_structure": "a measured one from the Crystallography Open Database"}, "values": {"mean_charges_e": {"C": 0.71, "H": 0.34, "O": -1.05, "N": -1.32, "Cl": 3.31}, "charges_of_unlike_sites_e": {"C1": 0.06, "C2": 0.44, "C3": 0.61, "C4": 1.72, "H1": 0.53, "H2": 0.14, "H3": 0.15, "H4": 0.19, "H5": 0.51, "H6": 0.52, "N1": -1.36, "N2": -1.29, "N3": -1.33}, "mean_basin_volumes_Å3": {"C": 8.5, "H": 3.9, "O": 16.5, "N": 14.7, "Cl": 5.4}}, "ground_state": {"method": "r²SCAN+rVV10", "program": "our DFT code", "energy_above_hull_meV_per_atom": 604, "magnetic_order": "none"}, "notes_on_the_results": {"notes": ["The remaining notes are on the crystal's structure and ground state.", "Its volume ends 7% smaller than in the measured structure from which it began. The calculation leaves out thermal and zero-point expansion."]}, "run_times": {"this_property": ["Our DFT code, r²SCAN+rVV10 single point with Bader charges (72 atoms, 60 k-points): 62 s on 16 vCPUs (Intel Xeon)."]}}